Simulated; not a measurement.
{"material": "amorphous Si₈₀Mg₂₀ oxynitride with 80% N", "family": "silicate glasses and oxynitrides", "design": {"base": "Si", "second": "Mg", "second_percent": 20, "third": null, "third_percent": 0, "fourth": null, "fourth_percent": 0, "nitrogen": 80}, "nominal_atomic_percent": {"Mg": 8.75, "N": 45.0, "O": 11.25, "Si": 35.0}, "method": "The learned potential PET-MAD-S 1.6 cooled 6 melts of about 100 atoms (starting temperature 3600 to 4200 K) at 79 to 91 K/ps, with its pressure corrected to DFT's, to 45% of their starting temperature, and then to 300 K in a few ps. r²SCAN+rVV10 then relaxed each glass's atoms and volume at 0 K. Springs kept the hot anions from pairing. So fast a quench leaves more disorder than a real glass has, and the composition may really crystallise or unmix. VASP then calculated the cells in r²SCAN+rVV10 at one k-point, without spin. A cell counts as relaxed if no force is over 0.15 eV/Å. A learned potential proposes how the ions follow a strain or a field, and directions in which it slides are pinned. That can leave one cell's modulus a fifth too high. The moduli are Voigt's averages, an upper bound. Neighbours are counted within 1.32 times the cation's usual distance to its three nearest anions, and their means are over the cations. The mean bond length averages each kind of bond's median. The formation energy is from the elements' crystals and molecules, whose runs had their own cutoff and k-meshes, with no correction. The electrons' responses are plain r²SCAN's. The spectrum is of independent electrons on a finer mesh, with the empty bands raised by HSE06's shift. Tauc's line is fitted where α is 30,000 to 200,000 per cm, and no gap is given where it ends well below the cells' lowest transitions. The index is at 633 nm, from ε∞ in a finite field, with that spectrum's dispersion.", "check_against_measurements": {"summary": "Against measurements on dense films and bulk glasses of oxides and oxynitrides, this method's mean error, and its root-mean-square error in a change, were: density 1% low and 5% (45 cases); Young's modulus 18% low and 21% (29 cases); index 1% high and 3% (34 cases); dielectric constant κ 3% low and 37% (76 cases); Tauc gap 13% low and 23% (31 cases, and 1 with no value). Over amorphous materials of all sorts, they were 1% high and 2% for 50 bond lengths, and 1% high and 13% for 53 coordination numbers. No formation energy or thermal conductivity was compared.", "properties": {"density": {"bar": "met", "least_change_taken_as_resolved": "12%"}, "Young's modulus": {"bar": "missed, with an error in a change of 21% (23% among films), against a bar of 11% and 64% for predicting no change", "least_change_taken_as_resolved": "26%"}, "refractive index": {"bar": "missed, with an error in a change of 4.1% among films, against a bar of 3.5% and 19% for predicting no change", "least_change_taken_as_resolved": "7%"}, "dielectric constant κ": {"bar": "missed, with an error in a change of 37% (45% among films), against a bar of 15% and 90% for predicting no change", "least_change_taken_as_resolved": "45%"}, "Tauc gap": {"bar": "missed, with an error in a change of 23%, against a bar of 9% and 39% for predicting no change", "least_change_taken_as_resolved": "26%"}, "mean bond length": {"bar": "missed, with an error in a change of 2.7% among films, against a bar of 2% and 22% for predicting no change", "least_change_taken_as_resolved": "4%"}, "mean coordination number": {"bar": "missed, with an error in a change of 13% (15% among films), against a bar of 10% and 69% for predicting no change", "least_change_taken_as_resolved": "17%"}}}, "density_g_per_cm3": {"mean": 2.959, "standard_error": 0.044, "cells": 6}, "youngs_modulus_gpa": {"mean": 204.778, "standard_error": 9.563, "cells": 6}, "refractive_index": {"mean": 1.939, "standard_error": 0.013, "cells": 4}, "static_dielectric_constant": {"mean": 9.041, "standard_error": 0.192, "cells": 4}, "tauc_gap_ev": {"mean": 4.866, "standard_error": 0.146, "cells": 4}, "mean_coordination": {"mean": 4.144, "standard_error": 0.033, "cells": 6}, "mean_bond_length_angstrom": {"mean": 1.817, "standard_error": 0.004, "cells": 6}, "formation_energy_ev_per_atom": {"mean": -1.461, "standard_error": 0.014, "cells": 6}, "reuss_lower_bound_on_youngs_modulus_gpa": 197.522, "neighbours": {"Mg": {"N": {"number": 3.472, "median_distance_angstrom": 2.162}, "O": {"number": 1.151, "median_distance_angstrom": 2.037}}, "N": {"Mg": {"number": 0.681, "median_distance_angstrom": 2.162}, "Si": {"number": 2.674, "median_distance_angstrom": 1.739}}, "O": {"Mg": {"number": 0.897, "median_distance_angstrom": 2.037}, "Si": {"number": 1.809, "median_distance_angstrom": 1.654}}, "Si": {"N": {"number": 3.438, "median_distance_angstrom": 1.739}, "O": {"number": 0.586, "median_distance_angstrom": 1.654}}}, "spectrum": {"note": "Near and below the gap it includes the defect states that so fast a quench leaves.", "photon_energy_ev": [3.9, 4.4, 4.9, 5.4, 5.9, 6.4, 6.9, 7.4, 7.9], "epsilon_2": [0.0, 0.026, 0.071, 0.195, 0.477, 0.922, 1.518, 2.178, 2.772]}, "notes_on_the_results": {"remarks": ["HSE06's highest filled and lowest empty levels at Γ, which may be a defect's, lie 4.10, 4.46, 3.75, 4.78 eV apart in the cells. It puts the six levels on each side of the gap 0.89 eV further apart, on average, than r²SCAN does.", "Tauc's line is fitted to the cells' mean r²SCAN spectrum of independent electrons, raised by that much, where α is 30,000 to 200,000 cm⁻¹. α first reaches 10,000 cm⁻¹ at 5.05 eV and 100,000 cm⁻¹ at 6.25 eV.", "The cells' own indices are 1.937, 1.944, 1.904, 1.968, and those cells' mean density is 2.968 g/cm³."]}, "run_times": ["melt and quench on the learned potential PET-MAD-S 1.6 (with VASP's single points, to correct its pressure), 6 runs (98 to 103 atoms): 8,629 to 11,036 s each on 4 vCPUs (AMD EPYC).", "r²SCAN+rVV10 relaxation in VASP, 6 runs (98 to 103 atoms): 197 to 408 s each on 16 vCPUs (AMD EPYC, Intel Xeon).", "r²SCAN response to a field in VASP, 4 runs (98 to 103 atoms): 571 to 985 s each on 16 vCPUs (AMD EPYC).", "r²SCAN+rVV10 force constants in VASP, 4 runs (98 to 103 atoms): 360 to 724 s each on 16 vCPUs (AMD EPYC, Intel Xeon).", "r²SCAN+rVV10 elastic constants in VASP, 6 runs (98 to 103 atoms): 532 to 860 s each on 16 vCPUs (AMD EPYC, Intel Xeon).", "HSE06 levels in VASP, 4 runs (98 to 103 atoms): 72 to 166 s each on 16 vCPUs (AMD EPYC, Intel Xeon).", "r²SCAN optical spectrum in VASP, 4 runs (98 to 103 atoms): 332 to 586 s each on 16 vCPUs (AMD EPYC, Intel Xeon)."]}